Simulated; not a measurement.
{"formula": "Sc4O4Se3", "space_group": "Amm2", "property": "spontaneous polarisation and its reversal", "method": {"name": "r²SCAN, by the Berry phase along a path from a relaxed non-polar structure, at 0 K", "program": "The DFT code, with our own scripts for that structure, the path, the branch and the barrier", "known_error": "In our tests on 22 ferroelectric phases, the polarisation at 0 K was typically 28% from the one measured at finite temperature and usually too high, by half or more in all five with barriers under 5 meV per atom. At worst it was 6.6 times the measured one in SrBi₂Ta₂O₉ and 3.5 times in Sn₂P₂S₆, or 1.9 and 2.3 times other published values, which we took up only after seeing those misses. No measurement tests the barrier or the field."}, "notes": ["The polarisation is the change from the reference, a non-polar structure halfway to the reversed crystal, on the one branch that the Berry phase follows over 6 points of a path from there to the crystal, which are interpolated and not relaxed. It is the charge that this route carries, and one that moves other atoms, or turns whole molecules, can give another size or the opposite sign.", "The reference was relaxed with its symmetry held, and is given with its own axes, origin and order of sites.", "The search went on to far references, which take a large shear, or a shift of over 1.2 Å for some atom or 0.56 Å as a root mean square.", "Of four far references that were found, DFT was given only the two that a learned potential, PET-OMat, chose after relaxing each itself. No value here is the potential's.", "References were sought only in the crystal's primitive cell. An antipolar order that needs a larger cell wasn't tried, and could lie far lower, even below the crystal."], "caution": "Some of these results are doubtful; see the notes after them.", "structure": {"cell": {"a": 8.048, "b": 3.58, "c": 11.667}, "sites": [["Sc", "2a", 0, 0, 0.0093], ["Sc", "2b", 0.5, 0, 0], ["Sc", "4c", 0.2411, 0, 0.3462], ["O", "2a", 0, 0, 0.4236], ["O", "2b", 0.5, 0, 0.4063], ["O", "4c", 0.246, 0, 0.9388], ["Se", "2a", 0, 0, 0.6968], ["Se", "4c", 0.3492, 0, 0.6712]], "relaxed_in": "r²SCAN", "starting_structure": "a calculated one, made by putting other elements into a structure from the Materials Project or the Crystallography Open Database and relaxing it with the learned potential PET-OMat"}, "values": {"spontaneous_polarisation_μC_per_cm2": 4.1, "switching_barrier_upper_bound_meV_per_atom": 26.3, "polar_well_depth_upper_bound_meV_per_atom": -12.1, "ideal_switching_field_upper_bound_MV_per_cm": null, "its_components_along_the_axes_μC_per_cm2": {"c": -4.1}, "quanta_between_branches_μC_per_cm2": {"c": 111}, "shifts_along_the_polarisation_Å": {"Sc1": 0.05, "Sc2": -0.06, "Sc3": 0.04, "O1": -0.08, "O2": -0.01, "O3": 0.05, "Se1": -0.21, "Se2": 0.05}, "reference_band_gap_eV": 0.63, "reference_energy_above_the_crystal_meV_per_atom": -12.1, "reference_structure": {"space_group": "C2/m", "cell": {"a": 12.34, "b": 3.561, "c": 8.14, "beta": 107.69}, "sites": [["Sc", "4i", 0.3178, 0, 0.9007], ["Sc", "4i", 0.3366, 0, 0.4214], ["O", "4i", 0.2605, 0, 0.6306], ["O", "4i", 0.2717, 0, 0.1333], ["Se", "2a", 0, 0, 0], ["Se", "4i", 0.0019, 0, 0.3474]]}}, "ground_state": {"method": "r²SCAN", "program": "dft", "energy_above_hull_meV_per_atom": 49, "magnetic_order": "none"}, "notes_on_the_results": {"notes": ["The shifts of the crystal's sites run from the reference to the crystal, and are measured from the mean of the O atoms. The largest shift in any direction is 0.58 Å, of Se.", "Barrier to reversal: at most 26.3 meV per atom, which is the rise out of the reference, since that lies lower. The crystal needs only 14.3 meV per atom, or less, to fall into it, over a hump at 30% of the way. The points between the two are interpolated and not relaxed, and another route could be easier.", "No switching field is given, since the polarisation, as interpolated over 4 even steps, grows only slowly along part of the path, or falls there.", "The path has a gap at every point that was calculated.", "A far one, in space group P2/m, lies 225 meV per atom above the crystal. It gives no polarisation, since on the way to it the gap closes, or falls under 0.15 eV, in r²SCAN (whose gaps are usually too narrow).", "A far one, in space group Pmmm, lies 421 meV per atom above the crystal. It gives no polarisation, since it has no gap, or one under 0.15 eV, in r²SCAN (whose gaps are usually too narrow).", "The reference lies below the crystal, so the crystal is at best metastable.", "The remaining notes are on the crystal's structure and ground state.", "At its size, the gap in r²SCAN is typically 20 to 40% too narrow, by our tests, and can be under half the real one."]}, "run_times": {"this_property": ["r²SCAN relaxation, 9 runs (11 atoms): from 12 s (210 k-points, 4 steps) to 25 s (432 k-points, 5 steps) on 16 vCPUs (AMD EPYC), summing to 2.6 min.", "r²SCAN single point (11 atoms, 240 k-points): 20 s on 4 vCPUs (AMD EPYC).", "r²SCAN single point with band energies, 3 runs (11 atoms): from 10 s (60 k-points, bands at 139 k-points) to 13 s (120 k-points, bands at 365 k-points) on 16 vCPUs (AMD EPYC), summing to 33 s.", "r²SCAN single point with band energies (11 atoms, 60 k-points, bands at 29 k-points): 11 s on 4 vCPUs (AMD EPYC).", "r²SCAN single point with Berry-phase polarisation, 10 runs (11 atoms, 324 k-points): 10 to 22 s each on 16 vCPUs (AMD EPYC), summing to 2.7 min.", "r²SCAN single point with Berry-phase polarisation (11 atoms, 324 k-points): 28 s on 4 vCPUs (AMD EPYC).", "The learned potential PET-OMat, screening of polarisation-switching paths (11 atoms, 4 paths): 29 s on 4 vCPUs (AMD EPYC).", "r²SCAN single point with Berry-phase polarisation, stopped by an error, 2 runs (11 atoms, 324 k-points): 34 to 45 s each on 16 vCPUs (AMD EPYC).", "Together these used 2.0 vCPU-hours."]}}